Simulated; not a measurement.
{"formula": "Nb3AuC2", "space_group": "P6_3/mmc", "property": "orbital make-up of the electronic states", "method": {"name": "r²SCAN, with Löwdin's projections of the states", "program": "our DFT code", "known_error": "In our tests on 61 crystals, our DFT code and VASP agreed within 0.05 eV on a centre and 1 point on a share nine times in ten, but another choice of orbitals often changes a share by 10 to 60% of itself, and typically moves a centre by 0.1 eV, or by 0.3 for an early metal's d and 0.7 for a metal's p."}, "notes": ["Our DFT code projects the states on free atoms' orbitals, made orthogonal by Löwdin's method, and our own script averages over energy, so counts and shares are approximate.", "A shell's centre is the mean energy of the middle 80% of its filled states, over all its element's atoms, and its marks are the means around their 10% and 90% points. Its count includes its share of the bonds, so a formally empty shell has one too.", "Energies are from the Fermi level, and states are counted down to −12 eV, or −17 for Nb 4d and C 2p. A shell may have gaps between its marks, so its centre is a mean and needn't be a level. Weight in a distant band can pull a mark far out, and the centre too.", "Densities of states are of both spins, and are converged to about 5%, except beside narrow peaks and in dips. Those at the Fermi level are averaged over about 0.1 eV, so beside a steep edge they take in its tail.", "The rest of the states lies in shells that aren't named, such as most elements' outer s, or in no orbital, as between the atoms. Most metals' empty p shells aren't projected on, so their neighbours' counts and shares take in part of that weight.", "These states are calculated without spin–orbit coupling, which would split Au 5d."], "structure": {"cell": {"a": 3.212, "c": 18.593}, "sites": [["Nb", "2a", 0, 0, 0], ["Nb", "4f", "1/3", "2/3", 0.1296], ["Au", "2b", 0, 0, 0.25], ["C", "4f", "1/3", "2/3", 0.5724]], "relaxed_in": "r²SCAN", "starting_structure": "a calculated one from the Open Quantum Materials Database"}, "values": {"filled_shells": {"Nb 4d": {"electrons_per_atom": 4.0, "centre_eV": -3.74, "lower_mark_eV": null, "upper_mark_eV": -0.7}, "Au 5d": {"electrons_per_atom": 9.6, "centre_eV": -4.63, "lower_mark_eV": -5.8, "upper_mark_eV": -2.9}, "C 2p": {"electrons_per_atom": 3.2, "centre_eV": -4.77, "lower_mark_eV": -6.4, "upper_mark_eV": -3.1}}, "states_at_the_fermi_level_per_eV_per_atom": 0.4, "mean_states_per_eV_per_atom_in_ranges_from_the_fermi_level": {"−1.5 to 0 eV": 0.48, "−0.3 to 0 eV": 0.53, "0 to 0.3 eV": 0.38, "0 to 1.5 eV": 0.58}, "shares_at_the_fermi_level_percent": {"Nb 4d": 73, "Au 5d": 9, "C 2p": 8, "the rest": 10}, "states_at_the_fermi_level_per_eV_per_atom_of_its_element": {"Nb 4d": 0.59, "Au 5d": 0.21, "C 2p": 0.093}}, "ground_state": {"method": "r²SCAN", "program": "our DFT code", "energy_above_hull_meV_per_atom": 43, "magnetic_order": "none"}, "notes_on_the_results": {"notes": ["Part of Nb 4d lies far down, among the s bands, which pull its lower mark down to −8.6 eV, so that isn't given as a value.", "Within 1.5 eV of the Fermi level the density of states, per eV and atom and averaged over about 0.1 eV, is highest (0.88) at +0.45 eV. It stays above half of that from +0.23 to +0.88 eV. Within 1.5 eV of the Fermi level it is lowest (0.24) at −0.60 eV."]}, "run_times": {"this_property": ["Our DFT code, r²SCAN single point with density of states (12 atoms, 507 k-points, 2,304-point k-mesh for the density of states): 26 s on 16 vCPUs (Intel Xeon)."]}}